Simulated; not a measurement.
{"material": "amorphous C₆₆H₂₆Si₈ at 2.274 g/cm³", "nominal_atomic_percent": {"C": 66.0, "H": 26.0, "Si": 8.0}, "how_its_cells_were_made": "Learned potentials (NEPs) cooled 6 melts of about 123 atoms (starting temperature 3900 to 4000 K) at 8.8 to 140 K/ps, at the stated density. Of several coolings of each, the amorphous one of lowest energy was annealed by the learned potential PET-MAD. The amorphous ones were 6 from NEP89. VASP, in r²SCAN+rVV10 without spin, then relaxed each glass's atoms at 0 K. Springs hindered gas molecules from forming while it was hot. The density is an input. So fast a quench leaves far more dangling bonds than a real film has, and the composition may really crystallise or unmix.", "cell": "Number 4 of 6. One cell's values scatter about the glass's.", "atoms_in_the_cell": {"C": 81, "H": 32, "Si": 10}, "structure": {"method": "A learned potential's quench, last relaxed in r²SCAN+rVV10 by our DFT code.", "cubic_cell_side_angstrom": 9.793, "positions_angstrom": {"C": [[7.29, 5.79, 2.51], [6.95, 7.81, 5.73], [6.11, 4.57, 6.4], [7.28, 1.63, 4.72], [0.52, 3.88, 2.45], [5.89, 1.34, 6.66], [4.36, 3.85, 2.73], [9.26, 5.86, 4.87], [5.95, 0.66, 1.44], [7.05, 1.46, 8.92], [7.62, 2.38, 3.68], [8.13, 9.79, 2.28], [6.77, 6.78, 4.64], [8.91, 9.16, 3.19], [7.31, 4.83, 3.44], [5.32, 3.24, 3.57], [2.28, 7.39, 5.87], [5.05, 5.08, 5.63], [0.71, 1.27, 6.18], [3.55, 0.55, 6.16], [9.14, 5.19, 9.16], [8.58, 7.81, 3.53], [4.62, 6.25, 2.49], [4.63, 5.04, 1.93], [1.87, 5.62, 9.48], [4.41, 4.17, 8.11], [8.29, 1.49, 6.86], [7.71, 5.46, 4.75], [8.34, 1.05, 5.49], [5.34, 7.38, 8.08], [0.65, 3.44, 4.86], [1.98, 7.62, 2.65], [2.27, 9.14, 8.55], [9.56, 1.73, 7.23], [1.73, 7.1, 7.17], [3.43, 3.99, 7.06], [9.48, 7.15, 4.31], [8.84, 8.61, 8.77], [4.6, 0.92, 7.2], [6.38, 8.09, 2.33], [2.53, 2.1, 9.44], [5.91, 1.41, 0.07], [6.46, 4.91, 0.22], [5.25, 6.35, 4.87], [4.94, 2.3, 4.52], [5.98, 1.7, 5.33], [8.16, 4.78, 8.25], [7.43, 4.78, 6.0], [5.07, 7.54, 1.9], [7.45, 5.46, 1.09], [3.74, 4.71, 5.91], [0.25, 9.77, 3.97], [0.41, 2.07, 8.49], [4.12, 6.49, 3.85], [2.51, 6.85, 9.4], [8.49, 4.79, 6.87], [8.75, 5.59, 0.64], [0.78, 3.01, 3.42], [0.64, 5.55, 8.69], [6.79, 3.45, 3.16], [5.78, 4.32, 7.75], [1.61, 2.62, 5.76], [4.1, 4.52, 9.44], [1.91, 2.16, 8.14], [2.08, 3.28, 7.12], [0.7, 4.94, 5.07], [7.76, 8.3, 8.05], [7.91, 7.9, 6.66], [7.03, 1.44, 7.56], [1.16, 0.62, 1.44], [6.46, 8.11, 8.78], [6.82, 4.6, 8.68], [9.72, 5.45, 6.34], [5.09, 4.83, 0.56], [9.61, 0.69, 5.15], [6.83, 9.32, 1.92], [7.26, 7.19, 3.16], [2.67, 4.51, 0.06], [0.76, 6.09, 7.39], [2.55, 3.15, 0.49], [2.17, 7.78, 8.4]], "H": [[3.3, 7.08, 0.3], [0.53, 3.61, 1.4], [0.52, 9.55, 1.54], [0.24, 1.24, 9.17], [6.06, 8.39, 5.92], [4.7, 8.04, 7.48], [4.2, 1.72, 7.85], [8.39, 0.97, 1.9], [6.78, 3.4, 2.06], [4.93, 7.65, 0.83], [2.04, 6.55, 2.46], [8.78, 8.77, 0.05], [1.34, 4.03, 7.37], [4.75, 0.07, 7.86], [4.7, 6.89, 8.79], [5.03, 1.08, 9.34], [0.02, 8.73, 8.31], [0.05, 2.98, 8.98], [8.89, 7.5, 6.46], [9.48, 6.07, 1.28], [6.72, 7.56, 9.67], [1.39, 8.05, 1.84], [0.26, 4.9, 2.68], [8.62, 2.34, 3.28], [4.94, 7.07, 5.65], [5.73, 6.62, 7.43], [6.25, 1.43, 2.16], [6.11, 9.08, 9.14], [5.66, 2.45, 0.36], [8.03, 1.59, 9.38], [9.43, 3.15, 5.17], [0.54, 1.42, 1.04]], "Si": [[2.58, 0.33, 0.27], [3.35, 2.6, 2.05], [3.66, 8.28, 3.07], [1.43, 1.23, 3.19], [2.06, 0.54, 7.23], [3.33, 8.78, 5.31], [2.58, 5.74, 4.9], [1.21, 8.14, 4.28], [4.17, 0.43, 1.91], [3.15, 1.82, 4.85]]}}, "density": {"method": "It's an input.", "g_per_cm3": 2.27}, "pressure": {"method": "The static pressure at that density, in r²SCAN+rVV10 by our DFT code.", "known_error": "It was within 1.5 GPa of VASP's in 19 films. It depends on the quench, and isn't a prediction of a deposited film's stress.", "gpa": 8.1}, "thermal_conductivity": {"method": "Calculated by the harmonic theory of Allen and Feldman, in r²SCAN+rVV10 without spin, by our plane-wave PAW DFT code. That relaxed the cell's atoms again at its volume, to 0.003 eV/Å, and found its force constants by perturbation theory, at 500 eV and the k-point (¼, ¼, ¼). They were interpolated to 4×4×4 wavevectors. The long-ranged forces of the Born charges are left out in this cell, where the filled and empty levels at that k-point, which may be a defect's, lie within 0.5 eV, and the levels there are smeared by 0.05 eV. A mode's diffusivity sums its couplings to the others by the heat flux, and we gave that sum's delta function a Gaussian's standard deviation of 2.3 meV, which is four spacings of the lower half of the modes. The modes have Bose–Einstein statistics, and the structure is frozen at every temperature. Anharmonicity, the long free paths of sound waves, any electrons' heat and a film's interfaces are left out.", "known_error": "It failed its check, and can read far too low. For 17 films of silicon nitride, silicon and carbon at room temperature, it gave a median 0.7 of the measured value, and 0.4 to 1.0 for eight in ten. It told them apart no better than one constant does. Hydrogenated silicon came out at a third of the measured value, and a bulk diamond-like carbon at under a tenth. Three carbon films read 0.8 to 1.5 at room temperature, and 0.4 to 0.9 at 100 K.", "cautions": ["Some of these results are doubtful; see the notes after them."], "at_300_k_w_per_m_k": 1.18, "along_x_y_and_z_at_300_k_w_per_m_k": [1.33, 0.964, 1.26], "by_temperature_w_per_m_k": {"100 K": 0.414, "150 K": 0.665, "200 K": 0.876, "250 K": 1.05, "300 K": 1.18, "400 K": 1.38, "500 K": 1.51, "600 K": 1.6}, "notes_on_the_results": {"cautions": ["In this cell, halving or doubling the Gaussian changes the value at 100 K by 19%."]}}, "run_times": ["r²SCAN+rVV10 relaxation, perturbation theory and Allen–Feldman sums in our DFT code (123 atoms): 494 s on 16 vCPUs (AMD EPYC)."]}